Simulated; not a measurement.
{"formula": "NaNbS2", "space_group": "P6_3/mmc", "property": "phonon spectrum", "method": {"name": "harmonic phonons by finite displacements in r²SCAN", "program": "The DFT code for the forces and phonopy 4.13 for the interpolation, with our own scripts for the force constants and sums", "known_error": "In our tests of r²SCAN on insulators without moments, the highest optical frequency at Γ, without any longitudinal shift, was typically 1.3% from the measured one (91 crystals) and the entropy at 298 K 1.2% (62), with nine in ten within about 6 and 4%, but one soft polar mode was 30% too low."}, "notes": ["The force constants are from frozen waves at 8 distinct wavevectors, on a superlattice that is at least 13 Å across.", "The LO–TO splitting is from Born charges and ε∞ found by perturbation theory with r²SCAN.", "The optical frequencies at Γ are without the shift of the longitudinal modes.", "The sums over the modes are given whether or not the crystal survives to each temperature, and leave out anharmonicity and thermal expansion.", "An instability between the calculated wavevectors could be missed, as could a weak one to a uniform strain.", "The Debye temperature is that of a Debye spectrum with the same mean frequency, and can lie far from the usual one, which rests on the sound waves.", "The dispersion's lines are in the reciprocal axes of the conventional cell, and run from Γ up to the wave that doubles the primitive cell. A point with * is interpolated, which is least sure for the lowest branches, and can make a real mode imaginary. At ζ = 0 the longitudinal modes have their shift for that direction."], "values": {"has_imaginary_modes": false, "highest_frequency_cm-1": 417, "optical_frequencies_at_gamma_cm-1": [55, 55, 99, 132, 132, 149, 149, 236, 239, 264, 264, 268, 268, 344, 344, 344, 344, 375, 389, 408, 414], "highest_longitudinal_frequency_at_gamma_cm-1": 417, "frequencies_at_zone_boundary_cm-1": {"A": [37, 37, 37, 37, 66, 66, 141, 141, 141, 141, 257, 257, 266, 266, 266, 266, 344, 344, 344, 344, 382, 382, 416, 416], "M": [125, 149, 151, 175, 176, 176, 178, 193, 201, 204, 216, 233, 285, 291, 294, 302, 326, 329, 330, 332, 343, 348, 357, 363], "L": [132, 132, 168, 168, 176, 176, 184, 184, 203, 203, 225, 225, 288, 288, 298, 298, 328, 328, 331, 331, 345, 345, 361, 361]}, "dispersion_cm-1": {"(ζ, 0, 0)": {"ζ = 0": [0, 0, 0, 55, 55, 99, 132, 132, 149, 155, 236, 239, 264, 264, 268, 268, 344, 344, 344, 345, 375, 389, 408, 414], "ζ = 1/8*": [47, 52, 78, 88, 88, 97, 135, 152, 157, 165, 220, 220, 268, 272, 281, 284, 335, 337, 342, 343, 377, 380, 395, 399], "ζ = 1/4": [94, 102, 107, 115, 142, 146, 161, 162, 182, 191, 205, 219, 275, 280, 304, 310, 321, 325, 337, 339, 364, 368, 373, 377], "ζ = 3/8*": [118, 141, 147, 148, 155, 172, 174, 187, 195, 213, 213, 220, 282, 288, 311, 313, 322, 323, 332, 334, 342, 346, 364, 369], "ζ = 1/2": [125, 149, 151, 175, 176, 176, 178, 193, 201, 204, 216, 233, 285, 291, 294, 302, 326, 329, 330, 332, 343, 348, 357, 363]}, "(ζ, ζ, 0)": {"ζ = 0": [0, 0, 0, 55, 55, 99, 132, 132, 149, 155, 236, 239, 264, 264, 268, 268, 344, 344, 344, 345, 375, 389, 408, 414], "ζ = 1/6*": [114, 117, 117, 132, 152, 152, 167, 170, 188, 197, 200, 220, 282, 285, 309, 315, 318, 319, 338, 339, 353, 357, 369, 374], "ζ = 1/4": [156, 159, 159, 165, 171, 173, 187, 187, 196, 208, 211, 212, 291, 297, 306, 312, 313, 318, 335, 335, 339, 339, 355, 361], "ζ = 1/3*": [166, 168, 168, 185, 188, 188, 189, 194, 194, 208, 209, 209, 283, 283, 308, 315, 320, 320, 329, 334, 340, 340, 350, 350], "ζ = 1/2": [125, 149, 151, 175, 176, 176, 178, 193, 201, 204, 216, 233, 285, 291, 294, 302, 326, 329, 330, 332, 343, 348, 357, 363]}, "(0, 0, ζ)": {"ζ = 0": [0, 0, 0, 55, 55, 99, 132, 132, 149, 149, 239, 264, 264, 268, 268, 272, 344, 344, 344, 344, 375, 389, 414, 417], "ζ = 1/8*": [10, 10, 17, 54, 54, 97, 133, 133, 148, 148, 240, 264, 264, 268, 268, 271, 344, 344, 344, 344, 375, 389, 414, 417], "ζ = 1/4*": [19, 19, 35, 50, 50, 90, 135, 135, 147, 147, 244, 265, 265, 268, 268, 268, 344, 344, 344, 344, 377, 387, 414, 417], "ζ = 3/8*": [28, 28, 44, 44, 51, 79, 138, 138, 144, 144, 250, 263, 265, 265, 267, 267, 344, 344, 344, 344, 379, 385, 415, 416], "ζ = 1/2": [37, 37, 37, 37, 66, 66, 141, 141, 141, 141, 257, 257, 266, 266, 266, 266, 344, 344, 344, 344, 382, 382, 416, 416]}}, "density_of_states": {"bin_width_cm-1": 25, "percent_of_modes": [0, 0, 1, 2, 3, 7, 14, 10, 11, 1, 1, 9, 13, 16, 8, 3, 0]}, "mean_frequency_cm-1": 247, "mean_frequency_by_element_cm-1": {"Na": 187, "Nb": 217, "S": 292}, "debye_temperature_of_the_mean_frequency_K": 474, "widest_gap_cm-1": 0, "zero_point_energy_meV_per_atom": 46.0, "vibrational_free_energy_meV_per_atom": {"50 K": 46, "100 K": 44, "200 K": 33, "298 K": 13, "600 K": -91, "1000 K": -286}, "vibrational_entropy_J_per_K_mol_atoms": {"50 K": 1.1, "100 K": 5.4, "200 K": 15.8, "298 K": 24.1, "600 K": 40.3, "1000 K": 52.8}, "isochoric_heat_capacity_J_per_K_mol_atoms": {"50 K": 3.0, "100 K": 10.5, "200 K": 19.0, "298 K": 21.9, "600 K": 24.1, "1000 K": 24.6}, "isochoric_specific_heat_at_298_K_J_per_g_K": 0.488, "mean_on_site_force_constant_N_per_m": {"Na": 50, "Nb": 308, "S": 172}, "rms_displacement_along_one_axis_at_298_K_Å": {"Na": 0.107, "Nb": 0.061, "S": 0.073}, "rms_displacement_along_one_axis_at_0_K_Å": {"Na": 0.064, "Nb": 0.033, "S": 0.046}, "rms_displacement_by_axis_at_298_K_Å": {"Na": {"c": 0.096, "perpendicular to c": 0.112}, "Nb": {"c": 0.063, "perpendicular to c": 0.061}, "S": {"c": 0.071, "perpendicular to c": 0.073}}}, "structure": {"cell": {"a": 3.416, "c": 14.148}, "sites": [["Na", "2a", 0, 0, 0], ["Nb", "2b", 0, 0, 0.25], ["S", "4f", "1/3", "2/3", 0.1402]], "relaxed_in": "r²SCAN", "starting_structure": "a measured one from the Crystallography Open Database"}, "ground_state": {"method": "r²SCAN", "program": "dft", "energy_above_hull_meV_per_atom": 0, "magnetic_order": "none"}, "notes_on_the_results": {"notes": ["The zone's boundary is listed only where a wave doubles the cell. The softest mode there has 55% of its kinetic energy on Nb and 36% on S, and moves the atoms mostly perpendicular to c.", "The spectrum has no gap wider than 6 cm⁻¹.", "The remaining notes are on the crystal's structure and ground state.", "At its size, the gap in r²SCAN is typically 20 to 40% too narrow, by our tests, and can be under half the real one."]}, "run_times": {"this_property": ["r²SCAN single point (8 atoms, 576 k-points): 10 s on 4 vCPUs (AMD EPYC).", "r²SCAN single point, 32 runs: from 14 s (8 atoms, 576 k-points) to 64 s (32 atoms, 144 k-points) on 16 vCPUs (AMD EPYC), summing to 20 min.", "r²SCAN DFPT permittivity and Born charges with their ground state (8 atoms, 128 k-points, further k-points of its own for the field's response): 25 s on 4 vCPUs (AMD EPYC).", "phonopy, phonon spectrum and thermal properties from given force constants (8 atoms): 2 s on 4 vCPUs (AMD EPYC).", "phonopy, phonon density of states from given force constants (8 atoms): 3 s on 4 vCPUs (AMD EPYC).", "phonopy, phonon dispersion from given force constants (8 atoms): 2 s on 4 vCPUs (AMD EPYC).", "Together these used 5.3 vCPU-hours."]}}